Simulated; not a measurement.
{"formula": "La5Y3Se8", "space_group": "R-3m", "property": "electric field gradients and quadrupole couplings", "method": {"name": "r²SCAN+rVV10", "program": "dft", "known_error": "In our tests on 74 crystals, 83 quadrupole couplings of various elements lay typically 10% from the measured ones, and within 25% four times in five, though small ones can be far off."}, "notes": ["The gradients are for atoms at rest. Vzz is the tensor's principal value of largest size. A coupling is the size of eQVzz/h, for the isotope's tabulated quadrupole moment Q (Stone, IAEA, INDC(NDS)-0833, 2021). A site's number counts its element's sites in the structure's order."], "caution": "Some of these results are doubtful; see the notes after them.", "structure": {"cell": {"a": 8.382, "c": 20.805}, "sites": [["La", "3a", 0, 0, 0], ["La", "3b", 0, 0, 0.5], ["La", "9d", 0.5, 0, 0.5], ["Y", "9e", 0.5, 0, 0], ["Se", "6c", 0, 0, 0.2565], ["Se", "18h", 0.1621, 0.8379, 0.5879]], "relaxed_in": "r²SCAN+rVV10", "starting_structure": "a calculated one from the Alexandria database"}, "values": {"sites": {"La1": {"Vzz_1e21_V_per_m2": 0.97, "asymmetry": 0.0, "Vzz_axis": "along c", "isotope": "139La", "quadrupole_coupling_size_MHz": 4.81, "highest_NQR_line_MHz": 1.03}, "La2": {"Vzz_1e21_V_per_m2": -2.18, "asymmetry": 0.0, "Vzz_axis": "along c", "isotope": "139La", "quadrupole_coupling_size_MHz": 10.8, "highest_NQR_line_MHz": 2.32}, "La3": {"Vzz_1e21_V_per_m2": -1.13, "asymmetry": 0.6, "Vzz_axis": "along c", "isotope": "139La", "quadrupole_coupling_size_MHz": 5.65, "highest_NQR_line_MHz": 1.16}, "Y": {"Vzz_1e21_V_per_m2": 0.44, "asymmetry": 0.69}, "Se1": {"Vzz_1e21_V_per_m2": -0.58, "asymmetry": 0.0}, "Se2": {"Vzz_1e21_V_per_m2": -3.9, "asymmetry": 0.15}}}, "ground_state": {"method": "r²SCAN+rVV10", "program": "dft", "energy_above_hull_meV_per_atom": 8, "magnetic_order": "none"}, "notes_on_the_results": {"notes": ["At Y, Se1 and Se2, a coarser mesh of k-points may change the gradient by up to a quarter, or by 0.04 × 10²¹ V/m² where it is small."]}, "run_times": {"this_property": ["r²SCAN+rVV10 single point with electric field gradients, 2 runs (16 atoms): 19 s (6×6×6 k-mesh) and 24 s (448 k-points) on 16 vCPUs (AMD EPYC)."]}}